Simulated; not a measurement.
{"formula": "NaPt3B", "space_group": "P6/mmm", "property": "surface energy and work function", "of": {"face": "(1 0 -1 1)", "termination": "half a plane of Na, with 3 Pt at 0.90 Å beneath it as cut"}, "method": {"name": "r²SCAN on a slab", "program": "dft", "known_error": "In our r²SCAN tests, work functions were 0.2 eV too low on average and up to 0.7 (37 faces of 16 crystals), and five elements' mean surface energies within 21% of measurement; compounds' are untested."}, "notes": ["The surface stress is rough: in our test on one face of a metal, it went from 0.8 to 1.9 N/m with the mesh and the thickness.", "The cut leaves half of one plane on each side, and a face that ends in a whole plane can have very different values.", "The cut breaks 24.5 Na–Pt (3.09 to 3.12 Å), 17.2 Pt–Pt (2.68 to 2.85 Å), 4.9 Pt–B (2.15 Å) and 2.5 Na–Na (2.76 Å) bonds per nm², for the two new faces together.", "The slab is bare and stoichiometric. A learned potential (PET-OMat) chose its cut and starting positions, from which r²SCAN relaxed it. A reconstruction may have been missed, and no other thickness was tried.", "The values leave out spin–orbit coupling."], "caution": "The crystal's structure or ground state is in some doubt; see the notes after the results.", "structure": {"cell": {"a": 5.56, "c": 5.523}, "sites": [["Na", "1a", 0, 0, 0], ["Na", "1b", 0, 0, 0.5], ["Pt", "6i", 0.5, 0, 0.2577], ["B", "2c", "1/3", "2/3", 0]], "relaxed_in": "r²SCAN", "starting_structure": "a calculated one from the Materials Project", "slab": {"atoms": 60, "thickness_A": 10.9, "surface_cell": {"a": 7.84, "b": 11.1, "gamma": 69.5}}}, "values": {"surface_energy_J_per_m2": 1.64, "work_function_eV": 4.13, "tensile_surface_stress_averaged_over_directions_N_per_m": 1.5, "outer_atoms_move_out_from_slab_middle_A": {"Na": 0.27}}, "ground_state": {"method": "r²SCAN", "program": "dft", "energy_above_hull_meV_per_atom": 0, "magnetic_order": "none"}, "notes_on_the_results": {"notes": ["Another cut of this face gives 1.66 J/m², as the mean of its two sides.", "The remaining notes are on the crystal's structure and ground state.", "Learned potentials relaxed some other structures of this formula and put them higher, and DFT didn't calculate them, so one may still be lower."]}, "run_times": {"this_property": ["The learned potential PET-OMat, first guess at the structure, which DFT may not use (10 atoms): 8 s on 4 vCPUs (AMD EPYC).", "The learned potential PET-OMat, screening and relaxations of candidate slabs, 3 runs (at most 112 atoms): from 56 s (1 face) to 4.1 min (12 faces) on 16 vCPUs (AMD EPYC), summing to 6.8 min.", "r²SCAN relaxation in a fixed cell, 5 runs (cell with vacuum): from 20 s (30 atoms, 49 k-points, 5 steps) to 1.9 min (60 atoms, 20 k-points, 5 steps) on 16 vCPUs (AMD EPYC), summing to 4.8 min.", "r²SCAN single point, 8 runs: from 22 s (30 atoms, 100 k-points, cell with vacuum) to 1.8 min (60 atoms, 35 k-points, cell with vacuum) on 16 vCPUs (AMD EPYC), summing to 7.4 min.", "r²SCAN single point, 2 runs (10 atoms): 25 s (1,200 k-points) and 99 s (1,400 k-points) on 4 vCPUs (AMD EPYC).", "Together these used 5.2 vCPU-hours.", "These runs were for 5 cuts of its faces together."]}}